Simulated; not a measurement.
{"formula": "CaRu2Ga2C", "space_group": "P4/mmm", "property": "relaxed structure and formation energy", "method": {"name": "r²SCAN", "program": "dft", "known_error": "On alloys and other crystals with few anions or none in our tests, it missed measured formation enthalpies by 0.05 eV per atom and volumes by 1.5% on average. Its competing phases and elements may have used any of our builds. Put on one zero, their energies agreed within 0.13 meV per atom in nine of ten, but about one magnetic run in fifty ended in another state."}, "notes": ["A learned potential took the relaxation's first steps, and DFT finished it. No distortion of lower symmetry was looked for, except any that an order of spins or orbitals brings, so the crystal may be unstable against one.", "The hull is built from a list of measured and predicted phases of these elements, in the same method. Most of those were relaxed by a learned potential and then loosely by DFT, which in a few left the potential's cell as it was.", "In our tests the cohesive energies of 22 transition metals missed by 0.4 eV per atom on average, and a compound carries its elements' errors in proportion.", "The states at the Fermi level are averaged over about 0.1 eV.", "Our list of phases has no other structure of this formula, so none was compared."], "structure": {"cell": {"a": 4.069, "c": 5.605}, "sites": [["Ca", "1a", 0, 0, 0], ["Ru", "2e", 0, 0.5, 0.5], ["Ga", "2h", 0.5, 0.5, 0.2214], ["C", "1b", 0, 0, 0.5]], "relaxed_in": "r²SCAN", "before_relaxation": {"source": "a calculated one from the Alexandria database", "space_group": "P4/mmm", "cell": {"a": 4.097, "c": 5.672}, "sites": [["Ca", "1a", 0, 0, 0], ["Ru", "2e", 0, 0.5, 0.5], ["Ga", "2h", 0.5, 0.5, 0.2207], ["C", "1b", 0, 0, 0.5]]}}, "values": {"formation_energy_eV_per_atom": -0.376, "energy_above_hull_meV_per_atom": 0, "cohesive_energy_eV_per_atom": 5.04, "band_gap_eV": 0.0, "states_at_fermi_level_per_eV_per_atom": 0.22, "unenhanced_sommerfeld_coefficient_mJ_per_K2_per_mol_of_atoms": 0.53, "density_g_per_cm3": 7.04, "volume_Å3_per_atom": 15.47, "magnetic_order": "none", "dimensions_of_bonding": 3, "is_polar": false, "nearest_neighbours_Å": {"Ru–C": 2.03, "Ga–Ga": 2.48, "Ca–C": 2.8}, "neighbours": {"Ca": "2 C at 2.80 Å (180° apart), 8 Ga at 3.13 Å and 8 Ru at 3.46 Å", "Ru": "2 C at 2.03 Å (180° apart), 4 Ga at 2.56 Å, 4 Ru at 2.88 Å and 4 Ca at 3.46 Å", "Ga": "1 Ga at 2.48 Å, 4 Ru at 2.56 Å and 4 Ca at 3.13 Å [1 more Ga at 3.12 Å]", "C": "4 Ru at 2.03 Å and 2 Ca at 2.80 Å [CRu₄Ca₂ octahedron, uneven bonds]"}, "lowest_mixture_of_other_formulas": [{"formula": "Ca2Ru2Ga2C", "space_group": "C2/m", "share_of_atoms": 0.583, "formation_energy_eV_per_atom": -0.432, "structure_is_from": "Alexandria"}, {"formula": "RuGa2", "space_group": "Fddd", "share_of_atoms": 0.25, "formation_energy_eV_per_atom": -0.439, "structure_is_from": "the Materials Project"}, {"formula": "C", "share_of_atoms": 0.083}, {"formula": "Ru", "share_of_atoms": 0.083}], "energy_above_that_mixture_meV_per_atom": -14}, "notes_on_the_results": {"notes": ["The formation energy is relative to fcc Ca, hcp Ru, α-Ga and graphite.", "No lower state came from starting with parallel spins.", "Its electrons could fill whole bands, but these overlap the next by at least 1.16 eV."]}, "run_times": {"relaxation_and_ground_state": ["The learned potential PET-MAD, first guess at the structure, which DFT may not use (6 atoms): 12 s on 4 vCPUs (AMD EPYC).", "r²SCAN single point, 5 runs (6 atoms): from 6 s (96 k-points, spin-polarised) to 14 s (864 k-points) on 4 vCPUs (AMD EPYC), summing to 47 s.", "r²SCAN relaxation (6 atoms, 392 k-points, 6 steps): 19 s on 4 vCPUs (AMD EPYC).", "r²SCAN single point with band energies (6 atoms, 490 k-points, bands at 205 k-points): 13 s on 4 vCPUs (AMD EPYC).", "Together these used 6.1 vCPU-minutes."]}}